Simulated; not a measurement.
{"reaction": "MnEt(CO)5 → MnEt(CO)4 + CO", "what": "Loss of CO from pentacarbonyl(ethyl)manganese as a neutral molecule, in the gas", "ligands": {"Et": "ethyl", "CO": "carbonyl"}, "about": "Each species is calculated as one uncharged molecule in vacuum, in its lowest form found, whatever its form in a real solid, liquid or vapour. Molecules are chosen to fill series, and some have never been made.", "series": ["Loss of CO from Mn(CO)5Z as a neutral molecule, in the gas"], "method": {"program": "The DFT code, in Gaussian basis sets, with all electrons and scalar relativity (X2C).", "structures": "Shapes, conformers and spins were searched with the learned potential OrbMol-v2. The lowest few of each spin were then relaxed in PBE0-D3(BJ), which also gave the harmonic vibrations. That used x2c-TZVPPall on C and H, and the energies' basis on other atoms.", "energies": "Single points on those structures, each with a search for lower electronic states, in x2c-TZVPPall (quadruple zeta from K on) with added diffuse functions, and with no counterpoise correction. Open shells are unrestricted, and so is a singlet where that lowers it. Each species has the spin that is lowest in ωB97M-V, which is the main method. ωB97M(2) is a double hybrid. Its second-order term can fail badly for a partly filled d shell, above all in the first row.", "CCSD(T)": "On restricted Hartree–Fock orbitals, in x2c-TZVPPall, plus MP2's change on going to x2c-QZVPPall with added diffuse functions. Hf to Hg instead have cc-pwCVTZ-PP and cc-pwCVQZ-PP, with core potentials. The valence is correlated, with any shells just under it, and the rest is frozen. It isn't extrapolated to a complete basis.", "thermal_terms": "An ideal gas at 1 bar, of rigid rotors with PBE0-D3(BJ)'s unscaled harmonic vibrations. The entropy of modes under about 100 cm⁻¹ is damped by Grimme's formula. Only one conformer counts, so entropies and free energies of floppy molecules are rough. All the methods share these terms, and the spin–orbit shift.", "charges_and_bond_orders": "Intrinsic charges and spin populations come from the DFT code's own form of intrinsic atomic orbitals, and bond orders are Wiberg–Mayer indices in similar orbitals.", "spin_orbit_coupling": "Only degenerate radicals' first-order lowering is counted, from their PBE0 orbitals, or for a free atom from the DFT code's built-in PBE atom."}, "check_against_measurements": "On 25 measured binding enthalpies of neutral ligands (mostly CO on transition metals, and amines and ethers on group 13), ωB97M-V is off by a mean of 13 kJ/mol (12%), and misses the marks that were set beforehand. Its changes between like molecules are 52% off, and 23 of the 27 clear ones have the right sign. The other methods' mean errors are PBE0-D3(BJ) 14% (a miss), r²SCAN-D4 17% (a miss), ωB97M(2) 27% (a miss), CCSD(T) 9.9% on 18. CCSD(T)'s leaves out 2 cases with a free Cu atom or opposed spins, withheld by a rule made after this check showed that such values can be far off.", "check_of_the_search": "Of 139 random reactions that were searched again, with 2.5 times the effort and other random starts, 0 of 263 species and 2 of 32 saddles came out over 4 kJ/mol lower. The largest fall in a barrier was 41 kJ/mol (13%). The reaction enthalpies moved by a mean of 0.1 kJ/mol (0.04%). That leaves out 1 whose repeat hadn't ended.", "products_less_reactants": {"enthalpy_at_298_K_kJ_per_mol": {"ωB97M-V": 84.0, "PBE0-D3(BJ)": 102.3, "r²SCAN-D4": 109.3, "ωB97M(2)": 93.6, "CCSD(T)": 87.1}, "agreement": "The 5 values agree on its sign. They span 25 kJ/mol, or 30% of ωB97M-V's.", "its_parts_kJ_per_mol": {"ωB97M-V electronic energy": 93.9, "spin–orbit shift": 0.0, "PBE0-D3(BJ) zero-point energy": -11.1, "heating to 298 K": 1.2}, "PBE0-D3(BJ)_entropy_at_298_K_J_per_mol_K": 142, "ωB97M-V_Gibbs_energy_at_1_bar_kJ_per_mol": {"298 K": 42, "500 K": 11, "700 K": -19}, "D3(BJ)_dispersion's_part_of_PBE0's_value_kJ_per_mol": 9.5}, "the_broken_bond_in_PBE0-D3(BJ)": {"ligand": "CO", "distances_Å": {"Mn–C": 1.833}, "bond_order": 0.74, "relaxed_force_constant_N_per_m": 262, "ligand's_intrinsic_charge_e": -0.03, "ligand's_Bader_charge_e": -0.14, "electronic_energy_to_part_the_unrelaxed_fragments_kJ_per_mol": 190, "their_relaxation_afterwards_kJ_per_mol": {"the rest": -78, "the ligand": -1}}, "ceilings_on_the_rate": {"method": "A rough ceiling, as no path was searched: the equilibrium constant, times the rate at which the two products would rejoin if every collision of hard spheres 5 Å across did so, and at most kT/h. A barrier to rejoining, a change of spin or the need to line up makes the real rate lower, perhaps by powers of ten. It's the forward rate alone, in the high-pressure limit, so a small molecule at a reactor's pressure can be far slower, and a surface far faster. The rates aren't checked against measurements, and an error of 10 kJ/mol changes one 8-fold at 300 °C. The methods share their entropies, whose error can be tenfold too, and isn't in the spread.", "200 °C": {"log10_of_the_rate_per_s": {"ωB97M-V": 8.2, "PBE0-D3(BJ)": 6.2, "r²SCAN-D4": 5.4, "ωB97M(2)": 7.1, "CCSD(T)": 7.8}, "spread_across_methods_in_powers_of_ten": 2.8, "in_ωB97M-V": {"set_by": "the products' parting", "ΔH_kJ_per_mol": 83, "log10_of_the_prefactor_of_exp(−ΔH/RT)_per_s": 17.3}}, "300 °C": {"log10_of_the_rate_per_s": {"ωB97M-V": 9.8, "PBE0-D3(BJ)": 8.1, "r²SCAN-D4": 7.5, "ωB97M(2)": 8.9, "CCSD(T)": 9.5}, "spread_across_methods_in_powers_of_ten": 2.3, "in_ωB97M-V": {"set_by": "the products' parting", "ΔH_kJ_per_mol": 82, "log10_of_the_prefactor_of_exp(−ΔH/RT)_per_s": 17.3}}, "400 °C": {"log10_of_the_rate_per_s": {"ωB97M-V": 10.9, "PBE0-D3(BJ)": 9.5, "r²SCAN-D4": 9.0, "ωB97M(2)": 10.2, "CCSD(T)": 10.7}, "spread_across_methods_in_powers_of_ten": 2.0, "in_ωB97M-V": {"set_by": "the products' parting", "ΔH_kJ_per_mol": 81, "log10_of_the_prefactor_of_exp(−ΔH/RT)_per_s": 17.2}}}, "species": [{"species": "MnEt(CO)5", "name": "pentacarbonyl(ethyl)manganese", "formula": "C7H5MnO5", "spin": "singlet", "spins_tried": ["singlet", "triplet", "quintet"], "starts_relaxed": {"by the learned potential": 34, "by DFT, until clearly higher": 3}, "in_PBE0-D3(BJ)": {"bonds_to_the_centre": [{"ligand": "Et", "count": 1, "distances_Å": {"Mn–C": 2.191}, "bond_order": 0.47, "relaxed_force_constant_N_per_m": 127, "ligand's_intrinsic_charge_e": -0.23}, {"ligand": "CO", "count": 4, "distances_Å": {"Mn–C": 1.827}, "bond_order": 0.75, "relaxed_force_constant_N_per_m": 269, "ligand's_intrinsic_charge_e": -0.05}, {"ligand": "CO", "count": 1, "distances_Å": {"Mn–C": 1.808}, "bond_order": 0.86, "relaxed_force_constant_N_per_m": 298, "ligand's_intrinsic_charge_e": -0.08}], "angles_degrees": {"C–Mn–C": [82, 89, 90, 91, 93, 94, 98, 164, 173, 176]}, "centre's_charge_e": {"intrinsic": 0.47, "Bader": 0.98}, "dipole_moment_D": 0.44, "highest_filled_level_eV": -7.45, "orbital_gap_eV": 6.4, "zero_point_energy_kJ_per_mol": 288.0, "entropy_at_298_K_J_per_mol_K": 502, "strongest_harmonic_infrared_bands_[cm⁻¹,km/mol]": [[689, 94], [712, 394], [2104, 892], [2116, 2960], [2204, 85]], "atoms_Å": "Mn 0.000 0.000 0.000; C -0.091 0.567 -3.119; C -0.838 0.859 -1.833; H 0.934 0.943 -3.098; H -0.590 1.043 -3.970; H -0.042 -0.503 -3.336; H -1.866 0.503 -1.911; H -0.904 1.937 -1.679; C -1.092 -1.394 -0.447; O -1.784 -2.227 -0.792; C -1.420 0.870 0.764; O -2.314 1.425 1.192; C 0.954 1.558 -0.010; O 1.520 2.540 -0.087; C 1.349 -0.795 -0.950; O 2.186 -1.289 -1.537; C 0.605 -0.653 1.573; O 0.980 -1.060 2.569"}}, {"species": "MnEt(CO)4", "name": "tetracarbonyl(ethyl)manganese", "formula": "C6H5MnO4", "spin": "singlet", "spins_tried": ["singlet", "triplet", "quintet"], "starts_relaxed": {"by the learned potential": 56, "by DFT, until clearly higher": 5}, "in_PBE0-D3(BJ)": {"bonds_to_the_centre": [{"ligand": "Et", "count": 1, "distances_Å": {"Mn–C": 2.047}, "bond_order": 0.52, "relaxed_force_constant_N_per_m": 188, "ligand's_intrinsic_charge_e": -0.19}, {"ligand": "CO", "count": 1, "distances_Å": {"Mn–C": 1.801}, "bond_order": 0.91, "relaxed_force_constant_N_per_m": 309, "ligand's_intrinsic_charge_e": -0.11}, {"ligand": "CO", "count": 1, "distances_Å": {"Mn–C": 1.784}, "bond_order": 0.94, "relaxed_force_constant_N_per_m": 321, "ligand's_intrinsic_charge_e": -0.06}, {"ligand": "CO", "count": 2, "distances_Å": {"Mn–C": 1.836}, "bond_order": 0.78, "relaxed_force_constant_N_per_m": 247, "ligand's_intrinsic_charge_e": -0.06}], "angles_degrees": {"C–Mn–C": [88, 92, 99, 162, 175]}, "centre's_charge_e": {"intrinsic": 0.48, "Bader": 0.95}, "dipole_moment_D": 2.75, "highest_filled_level_eV": -7.14, "orbital_gap_eV": 5.5, "zero_point_energy_kJ_per_mol": 263.5, "entropy_at_298_K_J_per_mol_K": 447, "strongest_harmonic_infrared_bands_[cm⁻¹,km/mol]": [[683, 250], [717, 107], [2078, 1141], [2101, 2133], [2181, 204]], "atoms_Å": "Mn 0.000 0.000 0.000; C -0.392 -2.174 -0.274; C 0.504 -1.799 0.838; H -1.335 -2.631 0.023; H -0.806 -1.245 -0.904; H 0.074 -2.747 -1.074; H 0.126 -1.991 1.836; H 1.538 -2.107 0.737; C -0.735 1.243 -1.076; O -1.201 2.032 -1.758; C 0.931 1.068 1.084; O 1.542 1.715 1.800; C -1.400 0.102 1.183; O -2.241 0.182 1.943; C 1.489 -0.135 -1.064; O 2.433 -0.204 -1.694"}}, {"species": "CO", "name": "carbon monoxide", "formula": "CO", "smiles": "[C-]#[O+]", "spin": "singlet"}], "run_times": ["search over shapes, conformers and spins, with the learned potential OrbMol-v2, 3 runs (2 to 18 atoms): 11 to 173 s each on 4 vCPUs (AMD EPYC, Intel Xeon).", "PBE0-D3(BJ) relaxations and vibrations, in the DFT code, 2 runs (16 to 18 atoms): 1,407 to 1,772 s each on 8 vCPUs (AMD EPYC).", "single points in four functionals, with PBE0's charges and bond orders, in the DFT code, 2 runs (16 to 18 atoms): 260 to 322 s each on 8 vCPUs (AMD EPYC).", "PBE0-D3(BJ) relaxations and vibrations, in the DFT code (2 atoms): 6 s on 4 vCPUs (AMD EPYC).", "single points in four functionals, with PBE0's charges and bond orders, in the DFT code (2 atoms): 9 s on 4 vCPUs (AMD EPYC).", "CCSD(T) in a triple-zeta basis, and MP2 in a quadruple-zeta one, in the DFT code (18 atoms): 40 s on one H200.", "CCSD(T) in a triple-zeta basis, and MP2 in a quadruple-zeta one, in the DFT code (16 atoms): 1,002 s on 16 vCPUs (AMD EPYC).", "CCSD(T) in a triple-zeta basis, and MP2 in a quadruple-zeta one, in the DFT code (2 atoms): 3 s on 4 vCPUs (AMD EPYC).", "PBE0-D3(BJ) single points of the two unrelaxed fragments, in the DFT code (16 atoms): 66 s on 8 vCPUs (AMD EPYC)."]}